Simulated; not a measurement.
{"material": "amorphous SiO₂/largely crystalline HfO₂ with an oxide layer of 50% Ge and 50% Rb, at 3.6×10¹⁴ cations/cm²", "family": "thinner and thicker dipole layers between amorphous silica and largely crystalline hafnia", "design": {"dopant": "Rb", "codopant": "Ge", "share": 50, "cations": 4}, "added_cations_1e14_per_cm2": {"Ge": 1.81, "Rb": 1.81}, "method": "Learned potentials made this structure. NEP89 quenched the two films, and PET-MAD relaxed them, and then, with every mass set to 25 u, melted the middle of the stack at 5000 K, held it at 3200 K for 4.5 ps, cooled it to 1400 K in 9 ps and then to 100 K, and relaxed it. r²SCAN at 500 eV (PAW, Γ point, dipole correction) then relaxed it for up to 12 steps, towards 0.12 eV/Å. Atoms tagged 0 stayed where the potentials put them, and those tagged 2 moved as one body. The undoped stacks' and crystalline oxides' values were calculated beforehand in the DFT code, with the same PAW files. A threshold shift is the vacuum step of a blank, which is the same stack with a layer of HfO₂, less this stack's. The blank's layer has as many cations as this one. What HSE06 adds to the blank is taken from a blank with eight. No cell was tested for whether bonds still join the silica to the hafnia.", "check_against_measurements": "At this dose the method failed its check. With La, Al and Y, mean shifts from the blank were 0.165 V off, where predicting no shift gives 0.166, though the three came out in the measured order. From the stack with no layer, which wasn't the check's zero, they were 0.05 V off. The measured values were interpolated or scaled from other doses, and the other elements and quantities are unchecked at this one. No measured shift was compared for Ge. No measured shift was compared for Rb.", "limits": "There is no silicon channel, gate metal or fixed charge, and the layer was put at the interface by hand. The potentials have no explicit long-range electrostatics. PET-MAD's energies favour large dipoles more than r²SCAN's do, so it probably exaggerates differences between layers. The slab's free faces can set its gap. The melt's height is fixed by an assumed volume for each oxide, which the added thickness mostly repeats.", "note": "This is one small glass. Its step scatters from glass to glass by 0.6 to 1.2 V, depending on the layer, so only the mean of many is a prediction. A state's shares are as the DFT code divides it among the atoms, and another division would give other shares.", "zero_of_the_shifts": "The blank only adds HfO₂ to HfO₂, which should shift nothing, yet its vacuum step lies 0.21 ± 0.05 V from that of the stack with no layer, for an unknown cause. So the zero of these shifts is unsure by about that much, and those from the blank were mostly more negative than the measured ones.", "threshold_shift_of_all_cells_V": {"mean": -0.811, "standard_error": 0.086, "cells": 125, "mean_from_the_stack_with_no_layer": -0.596}, "r2SCAN": {"vacuum_step_hafnia_less_silica_eV": -0.567, "slab_gap_eV": 4.075, "highest_filled_state_shares": {"O": 0.93, "Si": 0.06, "Hf": 0.0, "Rb": 0.01, "Ge": 0.0}, "lowest_empty_state_shares": {"O": 0.58, "Si": 0.05, "Hf": 0.25, "Rb": 0.02, "Ge": 0.1}, "threshold_shift_V": -0.662, "largest_force_left_eV_per_angstrom": 0.096, "dopants": {"Ge": {"effective_coordination_number": 3.9, "oxygen_bond_angstrom": 1.758, "share_of_its_oxygens_on_Si": 0.25, "share_of_its_oxygens_on_Hf": 0.75}, "Rb": {"effective_coordination_number": 5.64, "oxygen_bond_angstrom": 2.899, "share_of_its_oxygens_on_Si": 0.55, "share_of_its_oxygens_on_Hf": 0.45}}, "Si_O_Si_bridges": 46, "oxygens_on_one_Si": 4, "O_O_bonds": 0}, "structure_from_the_learned_potentials": {"cell_angstrom": [10.5, 10.5, 28.0], "elements": "O Si Si O O O Si O O O O Si O Si Si O Si Si O O O Si Si O O O O O O O O O Si O O O Si Si O O O Si O O O O Si O Si O Si O O O O Si O O Si Si O O Si Si O O Si O Si O O O Hf O O Hf O O Hf O O O Hf Hf Hf O O Hf O O Hf O O Hf O O O Hf O O O O O O Hf Hf O O O O O O O O O O O Hf Hf O O O O O O Hf Hf O O Hf O O Hf Hf Hf O O O O Hf O Hf Hf Hf O Rb O O O Ge Rb O Ge", "tags": "110111100111101011111011101101111001010000000011000001100111110010010000122122112221122122111222111111122111211212221221112122122211222221111221111111111", "positions_angstrom": [[9.969, 0.9, 10.387], [1.703, 7.942, 9.365], [0.545, 3.571, 8.888], [1.326, 2.485, 9.818], [0.073, 4.695, 10.008], [8.154, 2.77, 11.71], [4.614, 2.282, 11.761], [4.433, 6.752, 5.301], [5.133, 9.379, 5.797], [8.476, 9.367, 10.676], [4.856, 5.528, 9.549], [10.088, 6.156, 10.525], [8.642, 2.538, 14.24], [8.955, 9.348, 6.938], [5.318, 9.953, 12.076], [5.259, 4.156, 5.357], [0.094, 7.591, 13.103], [8.246, 9.452, 12.292], [1.313, 8.541, 12.578], [4.87, 1.843, 10.156], [7.426, 5.324, 12.463], [8.358, 6.497, 8.191], [2.397, 9.431, 11.782], [5.584, 3.528, 12.064], [3.117, 2.669, 12.259], [4.256, 7.725, 7.739], [8.679, 6.44, 9.779], [10.326, 6.313, 12.133], [6.817, 6.023, 8.115], [5.224, 0.98, 12.575], [9.169, 8.395, 13.137], [6.653, 9.191, 12.671], [5.781, 0.651, 9.485], [9.848, 2.943, 7.914], [9.446, 10.3, 8.152], [3.875, 9.27, 12.466], [4.066, 5.213, 5.735], [0.795, 1.53, 11.032], [5.896, 3.523, 7.768], [5.955, 1.586, 5.842], [10.474, 4.151, 5.624], [6.244, 3.152, 6.222], [1.408, 8.662, 7.975], [2.59, 8.597, 5.734], [10.284, 9.016, 6.012], [8.441, 7.936, 7.512], [7.107, 4.044, 11.638], [8.706, 0.408, 12.802], [6.064, 0.06, 6.456], [7.864, 3.404, 6.035], [1.165, 8.214, 6.442], [2.559, 4.74, 5.288], [1.379, 4.453, 7.791], [7.4, 0.923, 9.487], [1.844, 0.437, 11.593], [1.242, 4.994, 6.239], [0.971, 6.608, 6.271], [2.508, 6.542, 9.312], [9.028, 1.99, 12.781], [8.799, 0.107, 9.63], [5.486, 9.871, 10.46], [7.034, 4.154, 9.998], [9.262, 3.897, 6.699], [3.867, 6.323, 8.528], [2.585, 8.912, 10.273], [5.434, 0.229, 7.955], [4.122, 8.143, 6.14], [0.331, 7.515, 10.018], [6.134, 4.733, 8.829], [9.126, 5.378, 7.341], [7.634, 10.082, 6.298], [3.843, 5.244, 7.334], [1.997, 3.177, 13.924], [5.607, 7.65, 20.896], [5.606, 10.373, 20.702], [0.664, 2.106, 17.54], [9.107, 7.649, 20.894], [7.359, 5.163, 22.657], [8.978, 10.324, 18.643], [8.607, 3.904, 16.524], [9.109, 10.373, 20.703], [0.356, 2.723, 22.707], [9.107, 3.87, 22.284], [0.345, 7.451, 17.176], [7.281, 2.386, 17.447], [3.856, 5.164, 22.657], [9.105, 2.399, 20.894], [4.158, 7.649, 17.065], [3.856, 7.972, 22.709], [7.356, 2.722, 22.712], [8.977, 5.168, 18.444], [0.474, 0.916, 19.136], [10.481, 9.139, 18.093], [9.108, 9.12, 22.286], [0.357, 7.972, 22.709], [0.358, 10.414, 22.659], [5.298, 9.104, 16.676], [1.974, 4.981, 18.575], [5.589, 6.258, 16.987], [4.036, 8.866, 18.873], [7.38, 6.302, 19.116], [7.461, 9.16, 18.428], [9.131, 1.351, 17.278], [0.356, 5.164, 22.657], [2.107, 3.87, 22.284], [5.679, 10.076, 18.417], [3.772, 5.97, 18.905], [2.517, 3.222, 17.908], [7.357, 10.412, 22.659], [3.91, 0.942, 18.936], [0.276, 4.529, 14.274], [9.108, 5.123, 20.7], [2.174, 0.752, 17.072], [2.108, 10.372, 20.702], [5.607, 5.124, 20.701], [5.607, 2.399, 20.896], [7.268, 1.153, 19.075], [5.607, 3.87, 22.284], [7.356, 6.535, 21.183], [0.571, 2.423, 15.534], [1.701, 5.791, 16.66], [0.403, 6.399, 18.958], [2.107, 2.398, 20.894], [7.456, 3.842, 18.773], [3.857, 2.723, 22.71], [3.856, 1.283, 21.185], [5.748, 5.146, 18.553], [7.357, 7.972, 22.711], [2.106, 5.124, 20.701], [2.107, 9.12, 22.285], [0.144, 3.865, 18.457], [2.194, 8.358, 17.285], [0.356, 6.534, 21.183], [5.608, 9.12, 22.286], [0.355, 1.284, 21.184], [2.106, 7.65, 20.893], [3.857, 10.414, 22.66], [3.315, 2.537, 15.192], [2.69, 5.041, 13.828], [2.293, 9.955, 18.596], [0.602, 7.216, 14.646], [7.356, 1.284, 21.185], [3.856, 6.535, 21.183], [3.947, 2.029, 17.008], [5.335, 3.481, 17.457], [4.717, 6.278, 12.366], [9.176, 6.471, 16.94], [0.195, 2.228, 12.435], [3.509, 7.261, 15.137], [9.698, 3.556, 15.191], [7.307, 6.732, 14.901], [5.793, 1.084, 16.918], [2.146, 6.226, 14.965]]}, "structure_after_r2SCAN": {"cell_angstrom": [10.5, 10.5, 28.0], "elements": "O Si Si O O O Si O O O O Si O Si Si O Si Si O O O Si Si O O O O O O O O O Si O O O Si Si O O O Si O O O O Si O Si O Si O O O O Si O O Si Si O O Si Si O O Si O Si O O O Hf O O Hf O O Hf O O O Hf Hf Hf O O Hf O O Hf O O Hf O O O Hf O O O O O O Hf Hf O O O O O O O O O O O Hf Hf O O O O O O Hf Hf O O Hf O O Hf Hf Hf O O O O Hf O Hf Hf Hf O Rb O O O Ge Rb O Ge", "tags": "110111100111101011111011101101111001010000000011000001100111110010010000122122112221122122111222111111122111211212221221112122122211222221111221111111111", "positions_angstrom": [[10.011, 0.911, 10.352], [1.717, 7.932, 9.355], [0.545, 3.571, 8.888], [1.374, 2.488, 9.771], [0.076, 4.687, 10.012], [8.228, 2.777, 11.642], [4.713, 2.31, 11.722], [4.433, 6.752, 5.301], [5.133, 9.379, 5.797], [8.515, 9.377, 10.655], [4.859, 5.526, 9.545], [10.098, 6.157, 10.519], [8.743, 2.567, 14.167], [8.955, 9.348, 6.938], [5.386, 9.979, 12.064], [5.259, 4.156, 5.357], [0.177, 7.613, 13.054], [8.308, 9.469, 12.272], [1.38, 8.556, 12.507], [4.943, 1.873, 10.124], [7.555, 5.349, 12.39], [8.358, 6.497, 8.191], [2.47, 9.443, 11.729], [5.676, 3.551, 12.059], [3.198, 2.662, 12.153], [4.256, 7.725, 7.739], [8.69, 6.443, 9.774], [10.379, 6.326, 12.114], [6.817, 6.023, 8.115], [5.318, 1.011, 12.542], [9.258, 8.431, 13.106], [6.719, 9.212, 12.658], [5.823, 0.661, 9.469], [9.848, 2.943, 7.914], [9.446, 10.3, 8.152], [3.935, 9.311, 12.437], [4.066, 5.213, 5.735], [0.85, 1.53, 10.978], [5.896, 3.523, 7.768], [5.955, 1.586, 5.842], [10.474, 4.151, 5.624], [6.244, 3.152, 6.222], [1.408, 8.662, 7.975], [2.59, 8.597, 5.734], [10.284, 9.016, 6.012], [8.441, 7.936, 7.512], [7.189, 4.057, 11.602], [8.76, 0.429, 12.764], [6.064, 0.06, 6.456], [7.864, 3.404, 6.035], [1.165, 8.214, 6.442], [2.559, 4.74, 5.288], [1.379, 4.453, 7.791], [7.435, 0.94, 9.458], [1.901, 0.437, 11.517], [1.242, 4.994, 6.239], [0.971, 6.608, 6.271], [2.496, 6.521, 9.287], [9.104, 2.003, 12.713], [8.825, 0.122, 9.621], [5.542, 9.887, 10.449], [7.063, 4.153, 9.968], [9.262, 3.897, 6.699], [3.867, 6.323, 8.528], [2.646, 8.888, 10.234], [5.434, 0.229, 7.955], [4.122, 8.143, 6.14], [0.338, 7.518, 10.002], [6.134, 4.733, 8.829], [9.126, 5.378, 7.341], [7.634, 10.082, 6.298], [3.843, 5.244, 7.334], [2.134, 3.209, 13.823], [5.816, 7.561, 20.704], [5.815, 10.284, 20.51], [0.882, 2.065, 17.351], [9.316, 7.56, 20.702], [7.568, 5.074, 22.465], [9.199, 10.277, 18.451], [8.785, 3.893, 16.413], [9.318, 10.284, 20.511], [0.565, 2.634, 22.515], [9.316, 3.782, 22.092], [0.552, 7.412, 17.059], [7.477, 2.328, 17.282], [4.065, 5.075, 22.465], [9.314, 2.31, 20.702], [4.334, 7.592, 16.88], [4.065, 7.883, 22.517], [7.565, 2.633, 22.521], [9.174, 5.106, 18.272], [0.69, 0.882, 18.938], [10.737, 9.06, 18.066], [9.317, 9.031, 22.094], [0.566, 7.883, 22.517], [0.566, 10.325, 22.468], [5.541, 8.99, 16.47], [2.19, 4.913, 18.404], [5.711, 6.147, 16.774], [4.234, 8.81, 18.653], [7.568, 6.236, 18.908], [7.703, 9.112, 18.173], [9.349, 1.298, 17.085], [0.565, 5.075, 22.465], [2.316, 3.781, 22.092], [5.898, 9.996, 18.203], [3.978, 5.924, 18.741], [2.735, 3.158, 17.748], [7.566, 10.324, 22.468], [4.12, 0.877, 18.732], [0.424, 4.572, 14.189], [9.317, 5.034, 20.508], [2.373, 0.705, 16.863], [2.316, 10.283, 20.51], [5.816, 5.035, 20.509], [5.816, 2.31, 20.705], [7.476, 1.072, 18.883], [5.816, 3.781, 22.092], [7.565, 6.446, 20.992], [0.722, 2.407, 15.346], [1.933, 5.768, 16.504], [0.625, 6.325, 18.793], [2.316, 2.309, 20.703], [7.653, 3.77, 18.618], [4.066, 2.634, 22.518], [4.065, 1.194, 20.993], [5.943, 5.08, 18.367], [7.566, 7.882, 22.519], [2.315, 5.034, 20.509], [2.316, 9.03, 22.093], [0.36, 3.819, 18.255], [2.379, 8.354, 17.047], [0.565, 6.445, 20.991], [5.817, 9.031, 22.094], [0.564, 1.195, 20.992], [2.315, 7.561, 20.701], [4.066, 10.325, 22.469], [3.478, 2.585, 15.051], [2.811, 5.071, 13.642], [2.477, 9.906, 18.392], [0.743, 7.235, 14.566], [7.565, 1.195, 20.994], [4.065, 6.446, 20.991], [4.158, 1.972, 16.833], [5.552, 3.397, 17.294], [4.915, 6.364, 12.37], [9.393, 6.442, 16.785], [0.261, 2.235, 12.37], [3.674, 7.266, 14.932], [9.853, 3.568, 15.069], [7.459, 6.855, 14.875], [5.996, 1.008, 16.72], [2.3, 6.242, 14.805]]}, "run_times": ["melt and quench of 2 cells with the learned potential PET-MAD, 64 runs (153 atoms): 1,929 to 5,661 s each on 4 vCPUs (AMD EPYC, Intel Xeon).", "r²SCAN relaxation, 128 runs (153 atoms): 96 to 841 s each on 16 vCPUs (AMD EPYC, Intel Xeon).", "HSE06 single point, 4 runs (153 atoms): 446 to 728 s each on 16 vCPUs (AMD EPYC, Intel Xeon)."]}